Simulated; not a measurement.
{"formula": "C9H6N3O7Tb", "space_group": "P-1", "property": "Bader charges", "method": {"name": "r²SCAN+rVV10, with Bader's analysis of the density", "program": "our DFT code", "known_error": "In our tests on ten compounds of lanthanides with 4f in the core, our DFT code's charge on the lanthanide was 0.03 to 0.08 e higher than VASP's, and no other element's differed by more."}, "notes": ["Sites are numbered by element in the order of the structure's list, and are given only where an element's atoms differ by 0.05 e or more.", "A Bader charge is not an oxidation state: in a salt it's usually smaller, and in an alloy it also counts how the atoms share the space.", "Our own script averages the atoms' charges, and gives any maximum of the density on a bond between two like atoms of a non-metal or metalloid to those atoms.", "The remaining notes are on the crystal's structure and ground state.", "Tb is calculated as trivalent, with its 4f electrons held in the core, so their moment and levels are left out. Its PAW file is pslibrary's, regenerated with an added f projector that was set by agreement with VASP.", "Tb's filled 4f level can really lie above the anions' bands, and narrow the gap greatly.", "The gap in r²SCAN+rVV10 is usually too narrow, unless a real 4f level lies inside it."], "values": {"mean_charges_e": {"Tb": 2.29, "C": 0.82, "O": -1.27, "N": -0.99, "H": 0.36}, "charges_of_unlike_sites_e": {"C1": 1.42, "C2": 1.76, "C3": 1.45, "C4": 0.54, "C5": -0.02, "C6": -0.02, "C7": 0.56, "C8": -0.02, "C9": 1.75, "N1": -0.77, "N2": -0.88, "N3": -1.33, "H1": 0.52, "H2": 0.16, "H3": 0.08, "H4": 0.64, "H5": 0.64, "H6": 0.13}, "mean_basin_volumes_Å3": {"Tb": 13.5, "C": 7.8, "O": 15.9, "N": 13.7, "H": 3.9}}, "structure": {"cell": {"a": 7.009, "b": 7.76, "c": 10.14, "alpha": 92.12, "beta": 101.21, "gamma": 102.65}, "sites": [["Tb", "2i", 0.2145, 0.2069, 0.0776], ["C", "2i", 0.0549, 0.88, 0.2362], ["C", "2i", 0.0913, 0.5503, 0.9733], ["C", "2i", 0.1511, 0.752, 0.4905], ["C", "2i", 0.167, 0.0034, 0.35], ["C", "2i", 0.2112, 0.9411, 0.4773], ["C", "2i", 0.3051, 0.063, 0.588], ["C", "2i", 0.3125, 0.2901, 0.4347], ["C", "2i", 0.353, 0.2406, 0.5667], ["C", "2i", 0.4985, 0.0482, 0.9347], ["O", "2i", 0.008, 0.9407, 0.1193], ["O", "2i", 0.0716, 0.6833, 0.9107], ["O", "2i", 0.1841, 0.6807, 0.5989], ["O", "2i", 0.2459, 0.4896, 0.9978], ["O", "2i", 0.4058, 0.1694, 0.9209], ["O", "2i", 0.4119, 0.0043, 0.1488], ["O", "2i", 0.4719, 0.6094, 0.8071], ["N", "2i", -0.0003, 0.7109, 0.2504], ["N", "2i", 0.052, 0.6542, 0.3745], ["N", "2i", 0.2225, 0.1758, 0.3282], ["H", "2i", -0.0139, 0.523, 0.3805], ["H", "2i", 0.339, 0.0183, 0.6877], ["H", "2i", 0.3536, 0.4279, 0.4136], ["H", "2i", 0.3783, 0.6591, 0.7439], ["H", "2i", 0.3953, 0.5547, 0.8726], ["H", "2i", 0.4194, 0.3396, 0.651]], "relaxed_in": "r²SCAN+rVV10", "starting_structure": "a measured one from the Crystallography Open Database"}, "ground_state": {"method": "r²SCAN+rVV10", "program": "our DFT code", "energy_above_hull_meV_per_atom": 175, "magnetic_order_without_4f_moments": "none"}, "run_times": {"this_property": ["Our DFT code, r²SCAN+rVV10 single point with Bader charges (52 atoms, 80 k-points): 42 s on 16 vCPUs (AMD EPYC)."]}}